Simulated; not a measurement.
{"material": "amorphous Al₇₇Si₂₃ oxide", "family": "silicate glasses and oxynitrides", "design": {"base": "Al", "second": "Si", "second_percent": 23, "third": null, "third_percent": 0, "fourth": null, "fourth_percent": 0, "nitrogen": 0}, "nominal_atomic_percent": {"Al": 29.45, "O": 61.76, "Si": 8.8}, "method": "The learned potential PET-MAD-S 1.6 cooled 6 melts of about 102 atoms (starting temperature 3600 to 4400 K) at 79 to 97 K/ps, with its pressure corrected to DFT's, to 45% of their starting temperature, and then to 300 K in a few ps. r²SCAN+rVV10 then relaxed each glass's atoms and volume at 0 K. Springs kept the hot anions from pairing. So fast a quench leaves more disorder than a real glass has, and the composition may really crystallise or unmix. VASP then calculated the cells in r²SCAN+rVV10 at one k-point, without spin. A learned potential proposes how the ions follow a strain or a field, and directions in which it slides are pinned. That can leave one cell's modulus a fifth too high. The moduli are Voigt's averages, an upper bound. Neighbours are counted within 1.32 times the cation's usual distance to its three nearest anions, and their means are over the cations. The mean bond length averages each kind of bond's median. The formation energy is from the elements' crystals and molecules, with no correction. The electrons' responses are plain r²SCAN's. The spectrum is of independent electrons on a finer mesh, with the empty bands raised by HSE06's shift. Tauc's line is fitted where α is 30,000 to 200,000 per cm, and no gap is given where it ends well below the cells' lowest transitions. The index is at 633 nm, from ε∞ in a finite field, with that spectrum's dispersion.", "check_against_measurements": {"summary": "Against measurements on dense films and bulk glasses of oxides and oxynitrides, this method's mean error, and its root-mean-square error in a change, were: density 1% low and 5% (45 cases); Young's modulus 18% low and 21% (29 cases); index 1% high and 3% (34 cases); dielectric constant κ 3% low and 37% (76 cases); Tauc gap 13% low and 23% (31 cases, and 1 with no value). Over amorphous materials of all sorts, they were 1% high and 2% for 50 bond lengths, and 1% high and 13% for 53 coordination numbers. No formation energy or thermal conductivity was compared.", "properties": {"density": {"bar": "met", "least_change_taken_as_resolved": "12%"}, "Young's modulus": {"bar": "missed, with an error in a change of 21% (23% among films), against a bar of 11% and 64% for predicting no change", "least_change_taken_as_resolved": "26%"}, "refractive index": {"bar": "missed, with an error in a change of 4.1% among films, against a bar of 3.5% and 19% for predicting no change", "least_change_taken_as_resolved": "7%"}, "dielectric constant κ": {"bar": "missed, with an error in a change of 37% (45% among films), against a bar of 15% and 90% for predicting no change", "least_change_taken_as_resolved": "45%"}, "Tauc gap": {"bar": "missed, with an error in a change of 23%, against a bar of 9% and 39% for predicting no change", "least_change_taken_as_resolved": "26%"}, "mean bond length": {"bar": "missed, with an error in a change of 2.7% among films, against a bar of 2% and 22% for predicting no change", "least_change_taken_as_resolved": "4%"}, "mean coordination number": {"bar": "missed, with an error in a change of 13% (15% among films), against a bar of 10% and 69% for predicting no change", "least_change_taken_as_resolved": "17%"}}}, "density_g_per_cm3": {"mean": 2.957, "standard_error": 0.041, "cells": 6}, "youngs_modulus_gpa": {"mean": 135.029, "standard_error": 8.066, "cells": 6}, "refractive_index": {"mean": 1.63, "standard_error": 0.01, "cells": 4}, "static_dielectric_constant": {"mean": 7.321, "standard_error": 0.37, "cells": 4}, "tauc_gap_ev": {"mean": 5.9, "standard_error": 0.064, "cells": 4}, "mean_coordination": {"mean": 4.509, "standard_error": 0.038, "cells": 6}, "mean_bond_length_angstrom": {"mean": 1.779, "standard_error": 0.004, "cells": 6}, "formation_energy_ev_per_atom": {"mean": -3.136, "standard_error": 0.003, "cells": 6}, "neighbours": {"Al": {"O": {"number": 4.65, "median_distance_angstrom": 1.819}}, "O": {"Al": {"number": 2.214, "median_distance_angstrom": 1.819}, "Si": {"number": 0.577, "median_distance_angstrom": 1.628}}, "Si": {"O": {"number": 4.037, "median_distance_angstrom": 1.628}}}, "spectrum": {"note": "Near and below the gap it includes the defect states that so fast a quench leaves.", "photon_energy_ev": [4.9, 5.4, 5.9, 6.4, 6.9, 7.4, 7.9, 8.4, 8.9], "epsilon_2": [0.0, 0.0, 0.022, 0.066, 0.168, 0.332, 0.507, 0.686, 0.896]}, "notes_on_the_results": {"remarks": ["HSE06's highest filled and lowest empty levels at Γ, which may be a defect's, lie 5.64, 5.72, 5.59, 5.67 eV apart in the cells. It puts the six levels on each side of the gap 1.16 eV further apart, on average, than r²SCAN does.", "Tauc's line is fitted to the cells' mean r²SCAN spectrum of independent electrons, raised by that much, where α is 30,000 to 200,000 cm⁻¹. α first reaches 10,000 cm⁻¹ at 6.40 eV and 100,000 cm⁻¹ at 7.85 eV.", "The cells' own indices are 1.604, 1.627, 1.643, 1.646, and those cells' mean density is 2.972 g/cm³."]}, "run_times": ["melt and quench on the learned potential PET-MAD-S 1.6 (with VASP's single points, to correct its pressure), 3 runs (102 atoms): 2,771 to 3,004 s each on 4 vCPUs (Intel Xeon).", "r²SCAN+rVV10 relaxation in VASP, 6 runs (102 atoms): 172 to 324 s each on 16 vCPUs (AMD EPYC, Intel Xeon).", "r²SCAN response to a field in VASP, 4 runs (102 atoms): 372 to 565 s each on 16 vCPUs (AMD EPYC, Intel Xeon).", "r²SCAN+rVV10 force constants in VASP, 4 runs (102 atoms): 400 to 535 s each on 16 vCPUs (AMD EPYC, Intel Xeon).", "r²SCAN+rVV10 elastic constants in VASP, 6 runs (102 atoms): 483 to 1,765 s each on 16 vCPUs (AMD EPYC, Intel Xeon).", "HSE06 levels in VASP, 4 runs (102 atoms): 85 to 141 s each on 16 vCPUs (AMD EPYC, Intel Xeon).", "r²SCAN optical spectrum in VASP, 4 runs (102 atoms): 399 to 533 s each on 16 vCPUs (AMD EPYC, Intel Xeon).", "melt and quench on the learned potential PET-MAD-S 1.6, 3 runs (102 atoms): 2,827 to 3,025 s each on 4 vCPUs (Intel Xeon)."]}